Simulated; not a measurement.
{"formula": "CoAs3", "space_group": "Im-3", "property": "dielectric response", "method": {"name": "r²SCAN perturbation theory, at 0 K", "program": "dft", "known_error": "In our tests against measurements, in r²SCAN, electronic permittivities were typically 5% off (81 crystals)."}, "caution": "Some of these results are doubtful; see the notes after them.", "values": {"static_permittivity": null, "electronic_permittivity": null, "ionic_permittivity": null, "refractive_index": null, "principal_refractive_indices": null, "birefringence": null, "reflectance_below_the_gap": null, "electronic_polarisability_Å3_per_formula_unit": null, "static_permittivity_tensor": null, "electronic_permittivity_tensor": null, "born_charges_e": null, "infrared_active_frequencies_cm-1": null, "permittivity_that_each_adds": null, "other_optical_frequencies_cm-1": null, "highest_polar_longitudinal_frequency_cm-1": null}, "structure": {"cell": {"a": 8.2}, "sites": [["Co", "8c", 0.25, 0.25, 0.25], ["As", "24g", 0, 0.1507, 0.3417]], "relaxed_in": "r²SCAN", "starting_structure": "a measured one from the Crystallography Open Database"}, "measured": ["The measured electronic permittivity is 26.25 (quoted by Veithen and Ghosez, arXiv:cond-mat/0406418, 2004)."], "ground_state": {"method": "r²SCAN", "program": "dft", "energy_above_hull_meV_per_atom": 0, "magnetic_order": "none"}, "notes_on_the_results": {"notes": ["The k-mesh may be coarse for the vibrations. It wasn't refined further, since a small error in their forces would change the static permittivity by under 4%.", "The numbers that follow are only as calculated, and are too unsure to count as results. In r²SCAN the least direct gap is only 0.18 eV, under our limit of 0.3 eV, below which the response to a field may not be converged.", "Electronic permittivity ε∞, with the ions held: 22.76. Well below the gap and above the vibrations, the mean gives a refractive index of 4.770. The least direct gap is only 0.18 eV in r²SCAN, whose gaps are usually too narrow, so the electronic permittivity and the figures that follow from it may be too large. In our tests r²SCAN's ε∞ was 7% above measurement in GaAs, but 29% in Cu₂O, whose band edge has d states.", "Born charges in e, as means over directions: Co −5.03, As +1.68 (principal values +1.09, +1.58 and +2.36).", "Static permittivity, with the ions free and the cell held: 28.2. Of the 5.44 that the ions add to the mean permittivity, 2.42 comes from the vibration at 290 cm⁻¹ (kinetic energy 79% Co and 21% As), 1.37 from that at 319 cm⁻¹ (75% Co and 25% As) and 1.23 from that at 168 cm⁻¹ (86% As and 14% Co). The polar vibrations' mean frequency, weighted by what each adds and taken over inverse squares, is 241 cm⁻¹. That leaves out those under 168 cm⁻¹, which together add only 0.10.", "Optical vibrations at Γ, without the longitudinal shift, run from 124 to 319 cm⁻¹, and number 45. The lowest optical vibration's kinetic energy is 98% As, and the highest one's 75% Co and 25% As. With the field that a long polar wave brings, the highest frequency in any direction is 333 cm⁻¹.", "The remaining notes are on the crystal's structure and ground state.", "In r²SCAN, a gap as narrow as this crystal's is often half the real one, or less."]}, "run_times": {"this_property": ["r²SCAN DFPT Γ-point phonons, permittivity and Born charges with their ground state (16 atoms, 6×6×6 k-mesh, 13×13×13 k-mesh for the density and further k-points of its own for the field's response): 3.2 min on 16 vCPUs (AMD EPYC)."]}}